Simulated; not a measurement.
{"formula": "CuInTe2", "space_group": "I-42d", "property": "point defect", "of": {"defect": "interstitial H"}, "method": {"name": "r²SCAN+rVV10 supercell at one k-point, searched from several starting structures in PBEsol, corrected for its size, and set against HSE06's band edges", "program": "VASP 6.6.1, with our DFT code for the band edges and the permittivity, and pydefect 0.10.1 for the correction", "known_error": "Hydrogen's levels were 0.07 eV from measured ones on average in eight semiconductors; formation energies were 0.5 eV off for Schottky and Frenkel pairs, nearly all in halides, and a like calculation of neutral oxygen vacancies was 0.8 eV off."}, "notes": ["Charges from +1 to −1 were calculated, in a supercell of 48 atoms whose images lie 11.6 Å apart. There, at one mean-value k-point, away from Γ, VASP relaxed eleven defect structures with PBEsol, and then, with r²SCAN+rVV10, the best at each charge that the defect held. A relaxation stops, often at its first step in the second functional, once it is predicted to gain under 4 meV more in the first or 8 meV in the second, and that gain is counted. One that runs out of steps may have up to 50 meV left. The size correction (after Kumagai and Oba) uses a static permittivity of 12.0 to 12.4 by axis, from our DFT code's perturbation theory with r²SCAN. That functional gives this crystal a direct gap of only 0.48 eV, so the permittivity is a rough one, from a coarse k-mesh that avoids the points of high symmetry.", "H₂ is taken as no richer than at 1000 K and 1 bar, and all else is at 0 K.", "Only its likeliest places were calculated, so a lower one may have been missed. Only the nearest neighbours are listed, so longer bonds may be left out.", "The remaining notes are on the crystal's structure and ground state.", "The ground state's two gaps alone don't show whether spin–orbit coupling has inverted the bands.", "r²SCAN+rVV10 puts Cu's and Ag's filled d levels too high, so such a compound's gap is typically 0.6 to 1.1 eV too narrow, and can close.", "With spin–orbit coupling a gap in r²SCAN+rVV10 is usually too narrow, unless the bands are inverted, so it needn't be nearer the real one than the gap without."], "structure": {"cell": {"a": 6.197, "c": 12.416}, "sites": [["Cu", "4a", 0, 0, 0], ["In", "4b", 0, 0, 0.5], ["Te", "8d", 0.2157, 0.25, 0.125]], "relaxed_in": "r²SCAN+rVV10", "starting_structure": "a measured one from the Crystallography Open Database"}, "values": {"host_band_gap_eV": 1.02, "stable_charges": [1, -1], "transition_levels": [{"charges": "+1/-1", "above_valence_band_eV": 0.53, "below_conduction_band_eV": 0.49}], "formation_energy_with_fermi_level_at_valence_band_top_eV": {"+1": 1.47, "-1": 2.52}, "formation_energy_with_fermi_level_in_mid_gap_eV": 1.98, "growth_for_these_energies": {"favours_the_defect": "most", "chemical_potentials_from_elements_at_0_K_eV": {"H": -0.71}, "in_equilibrium_with": ["H₂ gas at 1000 K and 1 bar"]}}, "ground_state": {"method": "r²SCAN+rVV10", "program": "our DFT code", "energy_above_hull_meV_per_atom": 0, "magnetic_order": "none"}, "notes_on_the_results": {"notes": ["Aligned by the mean electrostatic potential, HSE06's valence-band top lies 0.39 eV below r²SCAN+rVV10's, and its conduction-band bottom 0.16 eV above r²SCAN+rVV10's, whose gap is 0.47 eV with the supercell's settings. These values leave out spin–orbit coupling, which narrows the ground state's gap by 0.18 eV. Unless it is said below, a deep level stays put while those edges move, so its depth changes by that edge's shift.", "The level (+1/−1) takes more than one electron at once (negative U), and there the charge 0 lies 0.16 eV higher with its electron self-trapped (and its self-interaction taken out).", "At a charge of +1, it has 1 Cu at 1.55 Å and 1 Te at 1.88 Å. At a charge of −1, it has 2 In at 1.95 Å.", "The following capture's numbers are only for information, and aren't settled, since one of its two states is never stable. At a charge of 0 the defect can capture a hole from the valence-band top, which frees 0.69 eV. The atoms then move, by 6.4 amu^½ Å in mass-weighted distance, and give 0.50 eV to phonons, so the emission peaks at 0.18 eV. Of that relaxation, 0.02 eV is the correction for the cell's size, mostly for the ions' polarisation beyond it. The motion and its forces are only those within the cell. By the forces that set off that motion, the phonons' mean energy is 64 meV, and so the Huang–Rhys factor is 7.8. That makes the band 0.42 eV wide at half its height in the cold, and 0.46 eV at 300 K. The two states' parabolas cross 0.02 eV up, which is the classical barrier to capture without light. Any error in HSE06's gap passes into these energies. This capture is at the level (+1/0), 0.69 eV above the valence-band top and 0.34 eV below the conduction-band bottom. That isn't among the levels above, since the state at a charge of 0 misses being stable by 0.16 eV where it comes nearest. In that state the electron traps itself. 27% of its orbital is on one Cu, with 13% on one H and 19% in all on two Te nearby. The Cu's bond to H, of 1.55 Å, lengthens by 0.02 Å, and its 4 bonds to Te, of 2.56 to 2.72 Å, change by between −0.12 and +0.22 Å. The Cu moves 0.35 Å relative to those neighbours. A bond breaks between one H and one Te, which part from 1.88 to 2.82 Å.", "With the Fermi level at the valence-band top, the formation energy is 2.15 eV at a charge of 0. By these runs that charge is never stable."]}, "run_times": {"this_property": ["Our DFT code, r²SCAN single point, 2 runs (8 atoms): 7 s (36 k-points) and 10 s (144 k-points) on 4 vCPUs (AMD EPYC).", "Our DFT code, r²SCAN single point with band energies, 3 runs (8 atoms): from 9 s (75 k-points, bands at 4 k-points) to 18 s (5×5×5 k-mesh, bands at 61 k-points) on 4 vCPUs (AMD EPYC), summing to 38 s.", "Our DFT code, HSE06 single point with band energies (8 atoms, 75 k-points, bands at 1 k-point): 62 s on 16 vCPUs (AMD EPYC).", "Our DFT code, r²SCAN DFPT permittivity and Born charges with their ground state (8 atoms, 32 k-points): 6.4 min on 4 vCPUs (AMD EPYC).", "Our DFT code, r²SCAN DFPT Γ-point phonons with their ground state (8 atoms, 32 k-points): 18 min on 4 vCPUs (AMD EPYC).", "pydefect, finite-size charge corrections, 14 runs: 2 to 3 s each on 4 vCPUs (AMD EPYC), summing to 29 s.", "Its runs, timed or not, include those on the perfect crystal, and any on an element, but not those behind its hull of competing phases."]}}